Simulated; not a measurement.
{"material": "amorphous SiO₂/largely crystalline HfO₂ with an oxide layer of 50% Sr and 50% V", "family": "dipole layers between amorphous silica and largely crystalline hafnia", "design": {"dopant": "V", "codopant": "Sr", "share": 50}, "added_cations_1e14_per_cm2": {"Sr": 3.63, "V": 3.63}, "method": "Learned potentials made this structure. NEP89 quenched the two films, and PET-MAD relaxed them, and then, with every mass set to 25 u, melted the middle of the stack at 5000 K, held it at 3200 K for 4.5 ps, cooled it to 1400 K in 9 ps and then to 100 K, and relaxed it. r²SCAN at 500 eV (PAW, Γ point, dipole correction) then relaxed it for up to 12 steps, towards 0.12 eV/Å. Atoms tagged 0 stayed where the potentials put them, and those tagged 2 moved as one body. The undoped stacks' and crystalline oxides' values were calculated beforehand in the DFT code, with the same PAW files. A threshold shift is the vacuum step of a blank, which is the same stack with a layer of HfO₂, less this stack's.", "check_against_measurements": "This method missed its check: for six elements, differences between mean shifts were 0.32 V off, where 0.25 was allowed and predicting no change gives 0.44. That supports a large change's direction, and not its size. The other quantities are unchecked. Measured with Sr alone, in other stacks: the most negative of five caps of unknown dose (Kirsch et al., Applied Physics Letters, 2008), whose shifts were 0.25 to 0.6 V in size (Sivasubramani et al., VLSI Symposium 2007). No measured shift was compared for V.", "limits": "There is no silicon channel, gate metal or fixed charge, and the layer was put at the interface by hand. The potentials have no explicit long-range electrostatics. PET-MAD's energies favour large dipoles more than r²SCAN's do, so it probably exaggerates differences between layers. The slab's free faces can set its gap. The melt's height is fixed by an assumed volume for each oxide, which the added thickness mostly repeats.", "note": "This is one small glass. Its step scatters from glass to glass by 0.6 to 1.2 V, depending on the layer, so only the mean of many is a prediction. A state's shares are as the DFT code divides it among the atoms, and another division would give other shares.", "zero_of_the_shifts": "The blank only adds HfO₂ to HfO₂, which should shift nothing, yet its vacuum step lies 0.26 ± 0.05 V from that of the stack with no layer, for an unknown cause. So the zero of these shifts is unsure by about that much, and those from the blank were mostly more negative than the measured ones.", "threshold_shift_of_all_cells_V": {"mean": -0.648, "standard_error": 0.08, "cells": 126, "mean_from_the_stack_with_no_layer": -0.387}, "r2SCAN": {"vacuum_step_hafnia_less_silica_eV": -2.001, "slab_gap_eV": 1.656, "highest_filled_state_shares": {"O": 0.94, "Si": 0.04, "Hf": 0.0, "V": 0.0, "Sr": 0.01}, "lowest_empty_state_shares": {"O": 0.28, "Si": 0.0, "Hf": 0.03, "V": 0.68, "Sr": 0.0}, "threshold_shift_V": 1.267, "largest_force_left_eV_per_angstrom": 0.099, "dopants": {"Sr": {"effective_coordination_number": 4.6, "oxygen_bond_angstrom": 2.5, "share_of_its_oxygens_on_Si": 0.59, "share_of_its_oxygens_on_Hf": 0.47}, "V": {"effective_coordination_number": 3.54, "oxygen_bond_angstrom": 1.705, "share_of_its_oxygens_on_Si": 0.27, "share_of_its_oxygens_on_Hf": 0.4}}, "Si_O_Si_bridges": 40, "oxygens_on_one_Si": 16, "O_O_bonds": 0}, "structure_from_the_learned_potentials": {"cell_angstrom": [10.5, 10.5, 30.0], "elements": "O O Si O O O O O O O Si O O O Si Si O O Si Si O O Si Si O O Si O Si Si O Si Si Si Si Si O Si Si O Si O Si O O O O O Si O O O O O O Si O O O O O O O Si O O Si O O O O O O Hf Hf Hf O O O Hf O O O O O Hf O O O Hf Hf Hf O O O Hf O O O O O Hf O O O O O O O Hf O O O O Hf O Hf O O Hf Hf O O O Hf O O O O O Hf O Hf Hf Hf Hf O Hf O O O Hf O Hf O V Sr O O O O O O O V O Sr Sr O V O V Sr O O O", "tags": "1010001011010010111101101000001110001111111110101111000010000010000101112211222121112211111212222121121221212212111112122111222222211112111222211111111111111111111111", "positions_angstrom": [[8.545, 8.711, 10.311], [10.096, 2.97, 6.334], [1.052, 10.354, 11.618], [10.276, 7.886, 8.457], [8.275, 9.634, 7.814], [0.673, 5.413, 7.576], [7.8, 4.612, 10.784], [6.567, 9.819, 5.669], [1.161, 6.286, 10.006], [1.137, 1.464, 11.836], [7.968, 6.648, 6.683], [7.515, 2.298, 13.308], [10.433, 0.871, 7.879], [6.603, 4.826, 8.675], [7.165, 4.992, 17.139], [10.237, 1.318, 6.324], [10.183, 7.651, 16.945], [6.215, 9.508, 14.797], [7.542, 1.726, 11.83], [1.077, 5.281, 11.288], [8.426, 7.992, 5.827], [3.632, 1.991, 11.282], [4.88, 2.604, 10.452], [3.906, 7.888, 8.233], [1.131, 6.036, 12.695], [9.047, 0.356, 5.7], [1.273, 0.52, 8.71], [5.052, 3.951, 6.853], [8.095, 9.594, 6.201], [8.754, 8.41, 8.766], [5.15, 4.177, 10.775], [4.758, 7.542, 11.05], [2.111, 2.418, 10.904], [2.573, 0.771, 6.17], [4.541, 2.48, 7.304], [5.128, 10.182, 6.334], [3.685, 6.763, 11.854], [2.317, 9.888, 14.236], [8.654, 9.34, 11.773], [8.19, 8.237, 12.925], [6.377, 5.105, 10.253], [5.969, 6.934, 13.993], [1.17, 6.93, 17.088], [2.109, 4.013, 11.098], [10.182, 4.467, 11.216], [2.347, 10.496, 7.605], [6.212, 1.819, 10.872], [4.578, 6.407, 8.084], [9.092, 3.731, 10.316], [3.445, 8.799, 14.712], [6.07, 6.639, 10.632], [8.777, 2.228, 10.85], [7.896, 7.128, 8.252], [5.435, 1.147, 7.016], [3.135, 2.264, 6.508], [9.962, 4.317, 7.296], [2.875, 0.856, 14.626], [4.354, 2.448, 8.911], [2.32, 7.533, 7.994], [6.473, 6.124, 6.326], [8.878, 5.3, 6.573], [1.109, 0.936, 5.489], [4.222, 8.373, 9.747], [0.96, 6.769, 8.47], [9.624, 3.639, 8.743], [4.681, 8.892, 7.219], [5.628, 5.337, 7.477], [1.714, 1.95, 9.386], [3.78, 10.468, 5.41], [10.192, 9.64, 12.161], [4.678, 2.189, 18.751], [1.152, 10.027, 10.014], [5.772, 5.618, 22.579], [7.027, 2.116, 24.161], [4.485, 3.961, 17.828], [5.933, 2.06, 20.492], [8.495, 5.62, 22.766], [5.773, 2.116, 22.579], [5.735, 0.367, 24.535], [3.539, 0.343, 18.861], [5.733, 7.372, 24.535], [9.948, 0.265, 20.904], [1.893, 0.548, 17.652], [0.931, 9.521, 15.036], [0.48, 3.868, 24.527], [9.611, 7.368, 23.054], [7.559, 9.217, 18.786], [10.119, 9.181, 18.869], [7.164, 3.83, 20.911], [0.501, 9.849, 17.04], [8.695, 0.38, 19.223], [7.029, 9.114, 24.161], [7.15, 0.291, 20.693], [3.247, 2.119, 22.775], [5.775, 9.113, 22.577], [9.61, 3.868, 23.053], [0.481, 0.367, 24.528], [4.644, 7.309, 20.919], [8.497, 9.117, 22.767], [4.653, 3.816, 20.937], [0.768, 2.58, 15.257], [4.359, 7.371, 23.065], [5.823, 4.415, 16.373], [8.177, 7.366, 24.584], [2.922, 3.868, 24.587], [1.648, 3.876, 20.149], [5.734, 3.87, 24.536], [9.835, 3.932, 21.012], [8.174, 3.868, 24.579], [1.772, 9.117, 24.16], [9.817, 7.41, 20.806], [0.48, 7.368, 24.528], [4.214, 5.662, 18.883], [10.116, 2.299, 19.168], [5.745, 5.493, 20.481], [4.584, 0.478, 20.82], [8.462, 3.721, 19.447], [0.523, 5.612, 22.571], [4.964, 7.798, 16.69], [1.773, 5.616, 24.159], [7.028, 5.618, 24.16], [1.867, 7.179, 20.644], [7.468, 2.013, 18.939], [2.976, 3.341, 16.713], [9.61, 0.369, 23.055], [3.245, 9.12, 22.775], [2.921, 0.368, 24.59], [3.246, 5.62, 22.773], [0.52, 2.116, 22.573], [8.176, 0.366, 24.582], [4.361, 0.369, 23.066], [9.341, 0.455, 17.139], [8.612, 7.464, 18.659], [0.671, 9.023, 20.573], [6.14, 9.006, 20.392], [4.361, 3.87, 23.064], [6.598, 4.658, 18.687], [3.287, 7.533, 19.245], [7.097, 7.111, 20.081], [0.522, 9.113, 22.573], [8.493, 2.117, 22.766], [1.774, 2.117, 24.159], [2.919, 7.368, 24.588], [0.506, 5.672, 20.387], [7.614, 6.536, 17.147], [0.8, 2.445, 20.55], [7.925, 1.893, 15.546], [5.495, 8.7, 12.061], [2.413, 9.412, 19.794], [1.988, 1.388, 20.181], [4.702, 9.053, 19.031], [7.724, 0.095, 11.971], [2.949, 3.53, 14.006], [8.411, 3.942, 17.008], [2.423, 2.506, 15.14], [9.419, 5.522, 19.036], [10.325, 7.309, 14.127], [0.522, 3.881, 17.246], [1.388, 5.971, 18.412], [6.443, 8.358, 13.447], [2.165, 8.172, 17.475], [4.78, 9.166, 15.884], [3.308, 5.978, 13.952], [1.398, 6.088, 15.752], [2.14, 9.69, 12.631], [4.48, 10.462, 16.924]]}, "structure_after_r2SCAN": {"cell_angstrom": [10.5, 10.5, 30.0], "elements": "O O Si O O O O O O O Si O O O Si Si O O Si Si O O Si Si O O Si O Si Si O Si Si Si Si Si O Si Si O Si O Si O O O O O Si O O O O O O Si O O O O O O O Si O O Si O O O O O O Hf Hf Hf O O O Hf O O O O O Hf O O O Hf Hf Hf O O O Hf O O O O O Hf O O O O O O O Hf O O O O Hf O Hf O O Hf Hf O O O Hf O O O O O Hf O Hf Hf Hf Hf O Hf O O O Hf O Hf O V Sr O O O O O O O V O Sr Sr O V O V Sr O O O", "tags": "1010001011010010111101101000001110001111111110101111000010000010000101112211222121112211111212222121121221212212111112122111222222211112111222211111111111111111111111", "positions_angstrom": [[8.534, 8.746, 10.303], [10.096, 2.97, 6.334], [1.078, 10.319, 11.561], [10.276, 7.886, 8.457], [8.275, 9.634, 7.814], [0.673, 5.413, 7.576], [7.875, 4.626, 10.769], [6.567, 9.819, 5.669], [1.13, 6.248, 9.996], [1.194, 1.421, 11.826], [7.968, 6.648, 6.683], [7.427, 2.362, 13.192], [10.433, 0.871, 7.879], [6.603, 4.826, 8.675], [7.127, 4.775, 16.858], [10.237, 1.318, 6.324], [10.181, 7.415, 16.68], [6.282, 9.284, 14.778], [7.526, 1.689, 11.767], [1.124, 5.199, 11.237], [8.426, 7.992, 5.827], [3.68, 1.929, 11.274], [4.918, 2.541, 10.432], [3.906, 7.888, 8.233], [1.195, 5.927, 12.649], [9.047, 0.356, 5.7], [1.273, 0.52, 8.71], [5.052, 3.951, 6.853], [8.095, 9.594, 6.201], [8.754, 8.41, 8.766], [5.25, 4.091, 10.815], [4.776, 7.507, 11.014], [2.168, 2.376, 10.892], [2.573, 0.771, 6.17], [4.541, 2.48, 7.304], [5.128, 10.182, 6.334], [3.7, 6.716, 11.795], [2.382, 9.684, 14.057], [8.684, 9.334, 11.774], [8.25, 8.17, 12.875], [6.422, 5.069, 10.258], [6.038, 6.751, 13.831], [1.171, 6.711, 16.865], [2.197, 3.978, 11.029], [10.261, 4.32, 11.225], [2.347, 10.496, 7.605], [6.232, 1.688, 10.769], [4.578, 6.407, 8.084], [9.124, 3.684, 10.31], [3.497, 8.576, 14.513], [6.092, 6.599, 10.624], [8.769, 2.176, 10.801], [7.896, 7.128, 8.252], [5.435, 1.147, 7.016], [3.135, 2.264, 6.508], [9.962, 4.317, 7.296], [2.943, 0.642, 14.483], [4.354, 2.448, 8.911], [2.32, 7.533, 7.994], [6.473, 6.124, 6.326], [8.878, 5.3, 6.573], [1.109, 0.936, 5.489], [4.246, 8.377, 9.739], [0.96, 6.769, 8.47], [9.624, 3.639, 8.743], [4.681, 8.892, 7.219], [5.628, 5.337, 7.477], [1.737, 1.929, 9.385], [3.78, 10.468, 5.41], [10.214, 9.656, 12.144], [4.68, 1.959, 18.492], [1.124, 9.995, 9.968], [5.757, 5.395, 22.307], [7.012, 1.893, 23.888], [4.476, 3.748, 17.594], [5.925, 1.837, 20.222], [8.48, 5.398, 22.494], [5.757, 1.894, 22.306], [5.72, 0.145, 24.263], [3.522, 0.134, 18.634], [5.718, 7.15, 24.263], [9.935, 0.044, 20.629], [1.877, 0.341, 17.423], [0.986, 9.302, 14.823], [0.465, 3.646, 24.255], [9.596, 7.146, 22.781], [7.552, 8.984, 18.533], [10.113, 8.944, 18.605], [7.149, 3.612, 20.629], [0.508, 9.638, 16.799], [8.683, 0.15, 18.951], [7.014, 8.892, 23.888], [7.138, 0.068, 20.424], [3.232, 1.896, 22.502], [5.76, 8.891, 22.305], [9.594, 3.646, 22.78], [0.466, 0.145, 24.256], [4.636, 7.086, 20.66], [8.482, 8.895, 22.494], [4.634, 3.597, 20.658], [0.788, 2.351, 15.02], [4.344, 7.148, 22.793], [5.773, 4.221, 16.106], [8.161, 7.144, 24.311], [2.906, 3.646, 24.315], [1.627, 3.653, 19.878], [5.718, 3.648, 24.263], [9.815, 3.707, 20.738], [8.159, 3.646, 24.307], [1.756, 8.895, 23.888], [9.8, 7.182, 20.54], [0.464, 7.146, 24.256], [4.192, 5.449, 18.635], [10.102, 2.082, 18.888], [5.729, 5.273, 20.214], [4.568, 0.27, 20.576], [8.445, 3.5, 19.162], [0.508, 5.39, 22.299], [4.879, 7.516, 16.55], [1.758, 5.394, 23.887], [7.013, 5.396, 23.888], [1.85, 6.962, 20.387], [7.459, 1.787, 18.674], [2.97, 3.143, 16.476], [9.595, 0.147, 22.782], [3.229, 8.898, 22.502], [2.905, 0.146, 24.318], [3.23, 5.397, 22.501], [0.504, 1.894, 22.3], [8.161, 0.144, 24.31], [4.346, 0.147, 22.794], [9.33, 0.222, 16.885], [8.603, 7.235, 18.39], [0.659, 8.795, 20.309], [6.141, 8.777, 20.13], [4.346, 3.648, 22.791], [6.575, 4.44, 18.411], [3.286, 7.32, 19.0], [7.086, 6.874, 19.809], [0.506, 8.891, 22.3], [8.478, 1.895, 22.494], [1.758, 1.895, 23.887], [2.904, 7.146, 24.316], [0.494, 5.452, 20.122], [7.604, 6.311, 16.876], [0.771, 2.228, 20.278], [7.865, 1.656, 15.336], [5.534, 8.652, 12.028], [2.41, 9.195, 19.563], [1.968, 1.175, 19.933], [4.696, 8.848, 18.803], [7.756, 0.079, 12.067], [2.954, 3.316, 13.768], [8.374, 3.72, 16.752], [2.442, 2.298, 14.91], [9.412, 5.298, 18.762], [10.281, 7.078, 14.015], [0.504, 3.681, 16.968], [1.372, 5.754, 18.184], [6.496, 8.211, 13.372], [2.138, 7.969, 17.249], [4.778, 8.899, 15.743], [3.368, 5.758, 13.823], [1.418, 5.834, 15.56], [2.208, 9.573, 12.452], [4.447, 10.221, 16.726]]}, "run_times": ["melt and quench of 2 cells with the learned potential PET-MAD, 64 runs (166 atoms): 2,007 to 5,670 s each on 4 vCPUs (AMD EPYC, Intel Xeon).", "r²SCAN relaxation, 128 runs (166 atoms): 115 to 1,144 s each on 16 vCPUs (AMD EPYC, Intel Xeon).", "HSE06 single point, 4 runs (166 atoms): 723 to 1,045 s each on 16 vCPUs (AMD EPYC, Intel Xeon)."]}